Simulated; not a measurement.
{"formula": "CdS", "space_group": "P4_2/mnm", "property": "lattice thermal conductivity", "of": {"temperature_K": 300}, "method": {"name": "the phonons' Boltzmann equation with three-phonon, four-phonon and isotope scattering, and wave-like tunnelling between branches, on forces from r²SCAN+rVV10", "program": "The DFT code, phono3py 4.13 and FourPhonon 1.3, with our own scripts for the force constants", "known_error": "In our test of r²SCAN near 300 K on 44 crystals that are bonded in three dimensions, it lay typically 13% above single crystals' measured values and 50% above polycrystals', and one in ten was off by a factor of 2."}, "notes": ["The conductivity is a mean over directions, for the perfect lattice as it is at 0 K, whether or not that survives to this temperature.", "The force constants were fitted to the forces in 90 randomly displaced supercells, with Born charges found by perturbation theory with r²SCAN.", "The strongest bonds set the cubic forces' share, which says little of a loosely held atom.", "The carriers' medians are weighted by the heat that each mode carries, and that of the free path needn't be the product of the other two. These medians follow whichever modes still carry the heat, so more scattering can raise them.", "Branches are counted from the lowest at each wavevector.", "The phonons' mesh has 1,377 wavevectors, and a listed mode's share of the heat is that of all its equivalent wavevectors together. The modes nearest Γ also stand for the longer waves that the mesh misses, so their shares, and those of the lowest frequencies, depend on the mesh. The four-phonon rates are sampled at random, so the lifetime and share of a mode that is scattered mostly that way can be far off.", "Tunnelling between branches is in the conductivity, and is left out of the shares of the heat and of the medians.", "The grains' walls are taken to scatter every phonon. The values by axis within one grain include tunnelling.", "Wavevectors q are in the reciprocal axes of the conventional cell.", "The remaining notes are on the crystal's structure and ground state.", "The gap in r²SCAN+rVV10 is typically 20 to 30% too narrow, by our tests."], "caution": "Some of these results are doubtful; see the notes after them.", "structure": {"cell": {"a": 7.077, "c": 4.196}, "sites": [["Cd", "4f", 0.1783, 0.1783, 0], ["S", "4g", 0.1852, 0.8148, 0]], "relaxed_in": "r²SCAN+rVV10", "starting_structure": "a calculated one from the Alexandria database"}, "values": {"conductivity_W_per_m_K": 4.4, "conductivity_by_axis_W_per_m_K": {"a": 4.0, "b": 4.0, "c": 5.4}, "isotopically_pure_conductivity_W_per_m_K": 4.5, "conductivity_in_100_nm_grains_W_per_m_K": 3.1, "conductivity_by_axis_within_one_100_nm_grain_W_per_m_K": {"a": 2.6, "b": 2.6, "c": 4.0}, "frequency_below_which_heat_is_carried_in_100_nm_grains_cm-1": {"50%": 45, "90%": 124}, "percent_of_heat_by_the_lowest_three_branches_in_100_nm_grains": 43, "lattice_thermal_diffusivity_mm2_per_s": 3.0, "isochoric_heat_capacity_MJ_per_m3_K": 1.46, "heat_carriers": {"median_free_path_nm": 28, "median_speed_km_per_s": 1.6, "median_lifetime_ps": 15, "percent_of_heat_capacity_that_carries_half_the_heat": 3.5}, "frequency_below_which_heat_is_carried_cm-1": {"50%": 37, "90%": 117}, "percent_of_heat_by_frequency_cm-1": {"0 to 20": 20, "20 to 40": 34, "40 to 60": 22, "60 to 80": 8, "80 to 100": 2, "100 to 120": 5, "120 to 140": 7, "over 140": 2}, "percent_of_heat_by_branch": {"1": 20, "2": 25, "3": 7, "4": 11, "5": 5, "6": 4, "7 to 24": 26}, "modes_that_carry_the_most_heat": [{"branch": 2, "at": "q = (1/9, 1/9, 1/17)", "equivalent_wavevectors": 8, "frequency_cm-1": 15, "speed_km_per_s": 1.7, "lifetime_ps": 180, "percent_of_heat": 2.1}, {"branch": 2, "at": "q = (1/9, 0, 1/17)", "equivalent_wavevectors": 8, "frequency_cm-1": 12, "speed_km_per_s": 1.8, "lifetime_ps": 160, "percent_of_heat": 2.0}, {"branch": 2, "at": "q = (1/9, 0, 0)", "equivalent_wavevectors": 4, "frequency_cm-1": 10, "speed_km_per_s": 1.8, "lifetime_ps": 230, "percent_of_heat": 2.0}, {"branch": 2, "at": "q = (2/9, 1/9, 1/17)", "equivalent_wavevectors": 16, "frequency_cm-1": 22, "speed_km_per_s": 1.7, "lifetime_ps": 100, "percent_of_heat": 1.9}, {"branch": 4, "at": "q = (1/9, 0, 1/17)", "equivalent_wavevectors": 8, "frequency_cm-1": 29, "speed_km_per_s": 4.1, "lifetime_ps": 15, "percent_of_heat": 1.4}, {"branch": 1, "at": "q = (1/9, 0, 0)", "equivalent_wavevectors": 4, "frequency_cm-1": 8, "speed_km_per_s": 1.6, "lifetime_ps": 210, "percent_of_heat": 1.4}, {"branch": 2, "at": "q = (1/9, 1/9, 0)", "equivalent_wavevectors": 4, "frequency_cm-1": 12, "speed_km_per_s": 1.6, "lifetime_ps": 210, "percent_of_heat": 1.2}, {"branch": 1, "at": "q = (2/9, 1/9, 1/17)", "equivalent_wavevectors": 16, "frequency_cm-1": 17, "speed_km_per_s": 2.0, "lifetime_ps": 34, "percent_of_heat": 1.0}], "heat_capacity_weighted_anharmonic_linewidth_percent_of_frequency": 2.0, "cubic_forces_at_classical_thermal_displacements_percent_of_harmonic": 24, "four_phonon_percent_of_heat_carrying_phonons_scattering": 30, "tunnelling_percent_of_conductivity": 2}, "measured": ["Measured on CdS (wurtzite, P63mc): thermal conductivity 0.16 W/(cm K) (298 K).", "Measured on CdS (greenockite, P63mc): thermal conductivity 14 W/(m K) (in the basal plane).", "Measured on CdS (wurtzite, P63mc): thermal conductivity 0.2 W/(cm K) (along c).", "Measured on CdS (P63mc): thermal conductivity 16 W/(m K) (300 K).", "Measured on CdS (P63mc): thermal conductivity 0.2 W/(cm K) (300 K).", "Measured on CdS (greenockite, P63mc): thermal conductivity 16 W/(m K) (along c)."], "ground_state": {"method": "r²SCAN+rVV10", "program": "dft", "energy_above_hull_meV_per_atom": 47, "magnetic_order": "none"}, "notes_on_the_results": {"notes": ["The conductivity would be 60% higher without four-phonon scattering, and 7% lower in the relaxation-time approximation.", "Our own correction for the longest sound waves, which phono3py's mesh samples poorly, gives 7% of the conductivity.", "By the fitted force constants, the lowest optical mode at Γ is 7 cm⁻¹, moving the atoms mostly perpendicular to c, with 79% of its kinetic energy on Cd and 21% on S; and the lowest mode of the waves that double the cell, at X, is 31 cm⁻¹, moving the atoms mostly along c, with 80% of its kinetic energy on Cd and 20% on S. Under 40 cm⁻¹ the fit can be off by tens of cm⁻¹, and can hide a weak instability. A mode can be low because its atoms are heavy, so these shares needn't show which atom is held most loosely.", "In its harmonic spectrum, by frozen waves, a mode at Γ or on the zone's boundary is too soft, beside the calculation's noise, to be sure of its frequency or that it's real.", "The remaining notes are on the crystal's structure and ground state.", "The crystal lies 47 meV per atom above another structure of this formula, a measured one (COD 1011054) in space group P6_3mc."]}, "run_times": {"this_property": ["Drawing of randomly displaced supercells: 1 s on 4 vCPUs (AMD EPYC).", "r²SCAN+rVV10 single point, 76 runs: from 5 s (32 atoms, 2×2×2 k-mesh) to 33 s (40 atoms, 3×3×3 k-mesh) on 16 vCPUs, summing to 14 min.", "r²SCAN+rVV10 single point, 18 runs: from 12 s (24 atoms, 2×2×2 k-mesh) to 20 s (40 atoms, 4 k-points) on 4 vCPUs, summing to 4.7 min.", "r²SCAN DFPT permittivity and Born charges with their ground state (8 atoms, 72 k-points, further k-points of its own for the field's response): 37 s on 4 vCPUs (AMD EPYC).", "phono3py and FourPhonon, phonon Boltzmann transport with three-phonon scattering and randomly sampled four-phonon processes, after a fit of force constants to given forces (8 atoms, 1,377 three-phonon q-points): 2.6 min on 16 vCPUs (AMD EPYC).", "Together these used 4.7 vCPU-hours."]}}